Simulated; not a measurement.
{"material": "amorphous Be₀.₆Ti₀.₄O₁.₄ on 4H-SiC", "family": "amorphous insulators on GaN and silicon carbide", "design": {"channel": "4H-SiC", "host": "Be", "guest": "Ti", "share": 0.4, "nitrogen": 0}, "what": "one cell of amorphous Be₀.₆Ti₀.₄O₁.₄", "formula": "Be30Ti20O70", "method": "Quenched from the melt with the learned potential PET-MAD, which also gave the vibrations, and relaxed with its cell in r²SCAN (our DFT code). The gap with vibrations is from one snapshot, so its difference from the gap at rest is noisy. A gap is at Γ. It passes over one filled level for every 20 anions, and up to as many empty ones that are spread over fewer than ten atoms. The optical permittivity is from r²SCAN in VASP.", "check_against_measurements": {"summary": "Barriers for holes were compared with 18 photoemission values from three groups, mostly of simple oxides on GaN. A change of insulator within one group's values was 0.63 eV off, against 1.03 eV for predicting no change, but among the metal oxides alone it was hardly better than predicting no change. Barriers for electrons failed the same check (1.6 eV off, no better than no change), and oxynitrides, the interface's own dipole and the other properties are unchecked.", "properties": {"barrier for holes": {"bar": "missed, with an error in a change of 0.63 eV, where 0.5 was allowed and predicting no change gives 1.03", "least_change_taken_as_resolved": "0.65 eV"}}, "failed": {"barrier for electrons": "an error in a change of 1.63 eV, against a bar of 0.50 and 1.60 for predicting no change"}}, "known_limit": "Against 12 measured cases on GaN and SiC, ten of this method's conduction edges were within about 0.8 eV, as often high as low. MgO's was about 3 eV too low, and that of an oxide of Al and Ti 1.5 eV too high. So a change in the barrier for electrons between insulators was no better than predicting none.", "caveats": ["By our own rule, a cell is partly crystallised if its cations' strongest Bragg peak is over half a perfect crystal's. Glassy ones have 0.15 to 0.4 of it, and some lie between.", "The hybrid's gaps of these glasses can miss those of real films by about 2 eV either way. Silica's is 9.9 eV against a measured 8.9 (Afanas'ev and Stesmans, 2000), and MgO's barriers on GaN are 2.3 eV for holes and 0.1 for electrons, against a measured 1.2 and 2.8 (Supardan and colleagues, 2019)."], "quench_ps": 14.7, "partly_crystallised": false, "density_g_cm3": 2.958, "optical_permittivity_zz": 3.73, "gap_ev": {"r2scan": 3.431, "hse06": 4.705, "dielectric_dependent_pbe0": 5.662, "dielectric_dependent_pbe0_with_vibrations": 5.298}, "cations": {"Be": {"anions_around": 3.467, "median_bond_angstrom": 1.583}, "Ti": {"anions_around": 5.4, "median_bond_angstrom": 1.923}}, "largest_force_left_ev_angstrom": 0.069, "structure_from_learned_potential": {"lattice_angstrom": [[10.958, 0.0, 0.0], [0.0, 10.958, 0.0], [0.0, 0.0, 10.958]], "sites_fractional": [["Be", 0.6829, 0.234, 0.1599], ["O", 0.1735, 0.4059, 0.0683], ["Be", 0.2475, 0.0764, 0.4228], ["O", 0.3334, 0.7787, 0.2768], ["O", 0.4919, 0.9582, 0.2975], ["O", 0.5686, 0.8605, 0.1026], ["O", 0.0163, 0.0432, 0.9406], ["Be", 0.6829, 0.884, 0.6234], ["O", 0.6417, 0.3521, 0.7927], ["Be", 0.3866, 0.2074, 0.241], ["O", 0.463, 0.5058, 0.0476], ["Ti", 0.4961, 0.3197, 0.6162], ["O", 0.7969, 0.1637, 0.9143], ["O", 0.7207, 0.8897, 0.2915], ["Ti", 0.0553, 0.868, 0.3706], ["O", 0.4519, 0.1952, 0.7275], ["O", 0.5497, 0.7443, 0.3512], ["O", 0.3931, 0.637, 0.7914], ["O", 0.8237, 0.5674, 0.3024], ["O", 0.3516, 0.9962, 0.0895], ["O", 0.6524, 0.1186, 0.3782], ["O", 0.1366, 0.9053, 0.2258], ["O", 0.7237, 0.5713, 0.733], ["O", 0.2532, 0.6233, 0.0075], ["O", 0.2236, 0.1637, 0.5465], ["Be", 0.713, 0.6046, 0.0201], ["Ti", 0.9077, 0.111, 0.0657], ["O", 0.9102, 0.9621, 0.3487], ["Be", 0.2648, 0.6651, 0.3328], ["Be", 0.9902, 0.2898, 0.188], ["Ti", 0.1035, 0.0021, 0.8076], ["Ti", 0.9035, 0.8521, 0.9297], ["Ti", 0.3104, 0.9386, 0.2461], ["O", 0.0945, 0.045, 0.4209], ["Ti", 0.3658, 0.8245, 0.7654], ["O", 0.7892, 0.4954, 0.9756], ["Be", 0.971, 0.0962, 0.3527], ["Be", 0.6071, 0.619, 0.3876], ["O", 0.9133, 0.3724, 0.8177], ["O", 0.1997, 0.6118, 0.6426], ["O", 0.4585, 0.9571, 0.7865], ["Be", 0.8599, 0.4305, 0.294], ["Be", 0.1309, 0.4544, 0.2893], ["O", 0.9516, 0.2888, 0.0498], ["Ti", 0.4821, 0.3421, 0.0699], ["O", 0.401, 0.3274, 0.4724], ["O", 0.8421, 0.7039, 0.8793], ["O", 0.7433, 0.9133, 0.9504], ["Be", 0.5874, 0.8505, 0.2507], ["O", 0.2388, 0.1047, 0.8237], ["Be", 0.6311, 0.4747, 0.7282], ["O", 0.018, 0.8382, 0.5482], ["O", 0.3469, 0.591, 0.4488], ["O", 0.0281, 0.5578, 0.9347], ["Be", 0.1167, 0.6624, 0.9775], ["Be", 0.9566, 0.4346, 0.5367], ["Be", 0.888, 0.5713, 0.905], ["Ti", 0.4577, 0.8514, 0.4456], ["Be", 0.8446, 0.6745, 0.2191], ["Be", 0.8525, 0.8914, 0.2337], ["O", 0.8053, 0.9467, 0.5884], ["O", 0.8452, 0.406, 0.4567], ["Be", 0.6774, 0.7986, 0.0292], ["Be", 0.7039, 0.0633, 0.9721], ["Be", 0.0222, 0.3353, 0.7411], ["O", 0.2392, 0.5474, 0.2457], ["O", 0.7608, 0.315, 0.2622], ["O", 0.9621, 0.8826, 0.7784], ["O", 0.5393, 0.5017, 0.3369], ["O", 0.6137, 0.68, 0.9402], ["O", 0.9153, 0.9374, 0.1097], ["O", 0.2999, 0.118, 0.2977], ["O", 0.5132, 0.4906, 0.6415], ["O", 0.4074, 0.7635, 0.5993], ["O", 0.7019, 0.6234, 0.4931], ["O", 0.5237, 0.1876, 0.1954], ["O", 0.1342, 0.3181, 0.8292], ["O", 0.3732, 0.3457, 0.211], ["Ti", 0.3902, 0.4489, 0.349], ["Be", 0.5555, 0.0835, 0.2842], ["O", 0.645, 0.3188, 0.046], ["Ti", 0.2162, 0.3283, 0.546], ["Ti", 0.7637, 0.3305, 0.9001], ["Ti", 0.3665, 0.5947, 0.6168], ["O", 0.1381, 0.7085, 0.4011], ["O", 0.1892, 0.3985, 0.4043], ["Ti", 0.7505, 0.263, 0.4235], ["Ti", 0.7513, 0.9917, 0.4291], ["O", 0.0298, 0.0571, 0.6636], ["O", 0.9493, 0.7711, 0.2496], ["O", 0.7581, 0.7043, 0.1115], ["O", 0.6378, 0.285, 0.5498], ["O", 0.383, 0.2846, 0.9508], ["O", 0.5947, 0.9246, 0.5174], ["O", 0.0008, 0.4086, 0.2588], ["O", 0.9817, 0.1548, 0.2215], ["O", 0.7456, 0.1073, 0.1176], ["Be", 0.0306, 0.8458, 0.1371], ["Be", 0.5038, 0.0891, 0.8062], ["O", 0.3066, 0.9418, 0.438], ["O", 0.9519, 0.5778, 0.5347], ["Ti", 0.4726, 0.947, 0.9971], ["O", 0.6669, 0.7751, 0.7014], ["Be", 0.1002, 0.0928, 0.5528], ["O", 0.3917, 0.8057, 0.9414], ["Be", 0.7049, 0.6924, 0.8156], ["Be", 0.696, 0.6575, 0.6266], ["Ti", 0.0789, 0.6821, 0.5535], ["Be", 0.8206, 0.5618, 0.446], ["O", 0.0493, 0.3521, 0.6038], ["O", 0.8672, 0.1502, 0.4484], ["O", 0.3106, 0.3783, 0.6791], ["O", 0.5634, 0.0814, 0.9355], ["O", 0.0501, 0.7813, 0.0112], ["Be", 0.2464, 0.5205, 0.1058], ["Ti", 0.301, 0.2535, 0.8135], ["O", 0.2116, 0.8677, 0.7704], ["Ti", 0.4208, 0.6399, 0.9523], ["Be", 0.9399, 0.932, 0.6423], ["Ti", 0.0554, 0.3907, 0.9617]]}, "structure_after_r2scan": {"lattice_angstrom": [[10.667, -0.066, -0.08], [-0.066, 11.111, 0.125], [-0.08, 0.125, 11.12]], "sites_fractional": [["Be", 0.6755, 0.2315, 0.1567], ["O", 0.1852, 0.4263, 0.0649], ["Be", 0.2505, 0.0737, 0.4258], ["O", 0.3318, 0.7792, 0.2966], ["O", 0.4903, 0.9512, 0.2927], ["O", 0.5636, 0.8415, 0.1101], ["O", 0.0078, 0.0365, 0.9379], ["Be", 0.6752, 0.8822, 0.6226], ["O", 0.6419, 0.3558, 0.7906], ["Be", 0.3899, 0.2047, 0.2418], ["O", 0.4341, 0.5139, 0.0543], ["Ti", 0.5058, 0.3232, 0.623], ["O", 0.7895, 0.1659, 0.9099], ["O", 0.7175, 0.8905, 0.2922], ["Ti", 0.0556, 0.8673, 0.3787], ["O", 0.4536, 0.2012, 0.7309], ["O", 0.5506, 0.7367, 0.3514], ["O", 0.3944, 0.6405, 0.7938], ["O", 0.8202, 0.565, 0.306], ["O", 0.3348, 0.9839, 0.0923], ["O", 0.6478, 0.1139, 0.3813], ["O", 0.1326, 0.9042, 0.2318], ["O", 0.7326, 0.5753, 0.7385], ["O", 0.2586, 0.6522, 0.0142], ["O", 0.2271, 0.1628, 0.5433], ["Be", 0.7206, 0.6039, 0.0201], ["Ti", 0.907, 0.1096, 0.0643], ["O", 0.9099, 0.9615, 0.3517], ["Be", 0.2621, 0.66, 0.3406], ["Be", 0.9797, 0.29, 0.1836], ["Ti", 0.1028, 0.0015, 0.804], ["Ti", 0.9039, 0.8606, 0.9342], ["Ti", 0.3059, 0.939, 0.2527], ["O", 0.0964, 0.0434, 0.4217], ["Ti", 0.3769, 0.8366, 0.7444], ["O", 0.7956, 0.4971, 0.9742], ["Be", 0.9716, 0.0946, 0.3501], ["Be", 0.6109, 0.6166, 0.3904], ["O", 0.9135, 0.3742, 0.815], ["O", 0.1942, 0.6104, 0.651], ["O", 0.4687, 0.9658, 0.7233], ["Be", 0.8588, 0.4299, 0.294], ["Be", 0.1342, 0.4512, 0.2778], ["O", 0.9555, 0.2868, 0.0442], ["Ti", 0.4743, 0.3521, 0.0731], ["O", 0.4035, 0.3312, 0.4779], ["O", 0.8405, 0.7113, 0.8849], ["O", 0.7375, 0.9126, 0.9557], ["Be", 0.5845, 0.8419, 0.2546], ["O", 0.2333, 0.1145, 0.8213], ["Be", 0.6359, 0.4803, 0.7327], ["O", 0.0141, 0.8337, 0.5499], ["O", 0.3402, 0.5793, 0.4575], ["O", 0.0338, 0.5682, 0.9296], ["Be", 0.1173, 0.6733, 0.9821], ["Be", 0.9606, 0.4273, 0.5362], ["Be", 0.8902, 0.5814, 0.904], ["Ti", 0.4501, 0.8384, 0.4418], ["Be", 0.843, 0.6733, 0.2249], ["Be", 0.851, 0.8923, 0.2388], ["O", 0.8024, 0.9452, 0.5906], ["O", 0.8511, 0.3986, 0.4501], ["Be", 0.6774, 0.7938, 0.0342], ["Be", 0.6971, 0.0636, 0.9657], ["Be", 0.0294, 0.3456, 0.7443], ["O", 0.2484, 0.5488, 0.2469], ["O", 0.7583, 0.31, 0.26], ["O", 0.9636, 0.8811, 0.7805], ["O", 0.5418, 0.5016, 0.3396], ["O", 0.6135, 0.6752, 0.942], ["O", 0.9125, 0.9402, 0.1157], ["O", 0.3053, 0.1129, 0.3012], ["O", 0.518, 0.4941, 0.6449], ["O", 0.4057, 0.7541, 0.5924], ["O", 0.7048, 0.6182, 0.4987], ["O", 0.5241, 0.1781, 0.192], ["O", 0.1412, 0.3354, 0.8367], ["O", 0.3765, 0.3411, 0.2181], ["Ti", 0.3896, 0.4482, 0.3515], ["Be", 0.5545, 0.0758, 0.2836], ["O", 0.6384, 0.325, 0.0468], ["Ti", 0.2224, 0.3252, 0.5388], ["Ti", 0.7682, 0.3325, 0.8994], ["Ti", 0.3636, 0.5873, 0.6227], ["O", 0.1343, 0.7058, 0.4073], ["O", 0.1835, 0.3889, 0.3954], ["Ti", 0.7517, 0.2563, 0.4202], ["Ti", 0.7474, 0.9861, 0.4311], ["O", 0.0299, 0.0515, 0.6588], ["O", 0.9446, 0.7731, 0.2565], ["O", 0.7605, 0.7, 0.1131], ["O", 0.6424, 0.2835, 0.5485], ["O", 0.3825, 0.2869, 0.9545], ["O", 0.5948, 0.9136, 0.507], ["O", 0.9982, 0.4108, 0.2442], ["O", 0.9788, 0.1556, 0.22], ["O", 0.7393, 0.108, 0.11], ["Be", 0.0257, 0.8455, 0.1448], ["Be", 0.4975, 0.0812, 0.7909], ["O", 0.3036, 0.939, 0.4425], ["O", 0.9506, 0.5681, 0.537], ["Ti", 0.4712, 0.9449, 0.0171], ["O", 0.6609, 0.7715, 0.6995], ["Be", 0.0993, 0.0935, 0.5503], ["O", 0.4158, 0.8272, 0.916], ["Be", 0.7063, 0.6947, 0.8154], ["Be", 0.6983, 0.6564, 0.6287], ["Ti", 0.0746, 0.678, 0.5576], ["Be", 0.8216, 0.5553, 0.448], ["O", 0.0551, 0.3499, 0.6079], ["O", 0.8721, 0.1479, 0.4469], ["O", 0.3116, 0.3805, 0.6771], ["O", 0.5499, 0.0647, 0.924], ["O", 0.045, 0.785, 0.0204], ["Be", 0.2765, 0.5355, 0.1019], ["Ti", 0.3026, 0.2607, 0.8141], ["O", 0.2182, 0.879, 0.7625], ["Ti", 0.4244, 0.6565, 0.9484], ["Be", 0.94, 0.9272, 0.6437], ["Ti", 0.0607, 0.4032, 0.9659]]}, "run_times": ["r²SCAN and HSE06 on the channel's crystal in our DFT code (8 atoms): 8 s on 16 vCPUs (Intel Xeon).", "melt, quench and vibrations of the glass with PET-MAD, 6 runs (120 atoms): 2,439 to 3,404 s each on 4 vCPUs (AMD EPYC).", "r²SCAN relaxation of the glass in our DFT code, 6 runs (120 atoms): 126 to 853 s each on 16 vCPUs (AMD EPYC, Intel Xeon).", "levels of the glass in our DFT code, once with HSE06 and twice with dielectric-dependent PBE0, 6 runs (120 atoms): 189 to 798 s each on 16 vCPUs (AMD EPYC, Intel Xeon).", "melt and quench of the insulator on the channel with PET-MAD, 10 runs (295 atoms): 785 to 1,847 s each on 16 vCPUs (AMD EPYC, Intel Xeon).", "r²SCAN relaxation of the stack in our DFT code, 10 runs (391 atoms): 169 to 336 s each on 16 vCPUs (AMD EPYC, Intel Xeon)."]}